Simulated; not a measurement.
{"formula": "Ba2GaSiP", "space_group": "P2_1/m", "property": "effective masses", "method": {"name": "r²SCAN+rVV10 without spin–orbit coupling or phonons, as the bare bands' conductivity masses, averaged over each edge's carriers at 300 K", "program": "The DFT code and BoltzTraP2 26.3.1"}, "notes": ["A carrier's mass is the harmonic mean over directions.", "The distance to the next band is the least at one k-point, among the states within 0.1 eV of the edge.", "Coordinates of k are in the reciprocal axes of the conventional cell."], "caution": "Some of these results are doubtful; see the notes after them.", "values": {"electron_mass_mₑ": 0.46, "electron_masses_by_direction_mₑ": {"along b": 0.29, "at 10° from [101]": 0.41, "at 4° from [10−1]": 1.6}, "electron_density_of_states_mass_mₑ": 1.6, "effective_density_of_conduction_states_at_300_K_per_cm3": 4.9e+19, "conduction_bottom_at": "near k = (0.37, 0.42, −0.28)", "distance_to_the_next_conduction_band_eV": 0.0, "hole_mass_mₑ": 0.28, "hole_masses_by_direction_mₑ": {"along b": 0.11, "at 9° from c": 0.7, "at 9° from the normal to the bc plane": 4.0}, "hole_density_of_states_mass_mₑ": 0.62, "effective_density_of_valence_states_at_300_K_per_cm3": 1.2e+19, "valence_top_at": "Γ", "distance_to_the_next_valence_band_eV": 0.44}, "structure": {"cell": {"a": 7.799, "b": 4.313, "c": 9.863, "beta": 107.32}, "sites": [["Ba", "2e", 0.1968, 0.25, 0.4087], ["Ba", "2e", 0.2316, 0.25, 0.9568], ["Ga", "2e", 0.5155, 0.25, 0.7391], ["Si", "2e", 0.6541, 0.25, 0.2982], ["P", "2e", 0.8226, 0.25, 0.8246]], "relaxed_in": "r²SCAN+rVV10", "starting_structure": "a calculated one from the Alexandria database"}, "ground_state": {"method": "r²SCAN+rVV10", "program": "dft", "energy_above_hull_meV_per_atom": 96, "magnetic_order": "none"}, "notes_on_the_results": {"notes": ["The gap of these bands, 0.12 eV, is well under HSE06's with spin–orbit coupling, 0.39, so a light band's mass is probably too light.", "The remaining notes are on the crystal's structure and ground state.", "In r²SCAN+rVV10, a gap as narrow as this crystal's is often half the real one, or less."], "on_the_method": {"known_error": "These bands' gap is far from HSE06's, which our tests don't cover, and a light band's mass can then be off by a factor of two or more."}}, "run_times": {"this_property": ["r²SCAN+rVV10 single point with band energies, 6 runs (10 atoms, 72 k-points): from 9 s (bands at 52 k-points) to 17 s (bands at 320 k-points) on 16 vCPUs, summing to 84 s.", "r²SCAN+rVV10 single point with band energies (10 atoms, 72 k-points, bands at 1 k-point): 13 s on 4 vCPUs (AMD EPYC).", "BoltzTraP2, band interpolation and Boltzmann transport (10 atoms, 4 bands, 810 irreducible k-points): 31 s on 4 vCPUs (AMD EPYC).", "Together these used 25 vCPU-minutes."]}}